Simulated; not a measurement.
{"formula": "NaTl2CaBr5", "space_group": "Cmc2_1", "property": "Bader charges", "method": {"name": "r²SCAN+rVV10, with Bader's analysis of the density", "program": "our DFT code", "known_error": "In our tests on over 100 crystals, our DFT code's and VASP's mean charges of an element differed by 0.01 e in the median, and by about 0.3 e at most, in perchlorates, where our DFT code's match a calculation with all the electrons."}, "notes": ["Sites are numbered by element in the order of the structure's list, and are given only where an element's atoms differ by 0.05 e or more.", "A Bader charge is not an oxidation state: in a salt it's usually smaller, and in an alloy it also counts how the atoms share the space.", "Our own script averages the atoms' charges, and gives any maximum of the density on a bond between two like atoms of a non-metal or metalloid to those atoms.", "The values leave out spin–orbit coupling.", "The remaining notes are on the crystal's structure and ground state.", "Without spin–orbit coupling, the gap in r²SCAN+rVV10 of a halide of Tl or Pb is typically about 10% too narrow.", "With spin–orbit coupling a gap in r²SCAN+rVV10 is usually too narrow, so it needn't be nearer the real one than the gap without."], "structure": {"cell": {"a": 4.333, "b": 18.607, "c": 14.251}, "sites": [["Na", "4a", 0, 0.0287, 0], ["Tl", "4a", 0, 0.3653, 0.1573], ["Tl", "4a", 0, 0.4039, 0.78], ["Ca", "4a", 0, 0.2848, 0.4388], ["Br", "4a", 0, 0.0085, 0.6853], ["Br", "4a", 0, 0.131, 0.4608], ["Br", "4a", 0, 0.1888, 0.0719], ["Br", "4a", 0, 0.2269, 0.801], ["Br", "4a", 0, 0.4349, 0.3912]], "relaxed_in": "r²SCAN+rVV10", "starting_structure": "a calculated one from the Alexandria database"}, "values": {"mean_charges_e": {"Na": 0.86, "Tl": 0.7, "Ca": 1.57, "Br": -0.76}, "charges_of_unlike_sites_e": {"Br1": -0.7, "Br2": -0.76, "Br3": -0.8, "Br4": -0.76, "Br5": -0.8}, "mean_basin_volumes_Å3": {"Na": 9.8, "Tl": 32.1, "Ca": 13.9, "Br": 39.8}}, "ground_state": {"method": "r²SCAN+rVV10", "program": "our DFT code", "energy_above_hull_meV_per_atom": 36, "magnetic_order": "none"}, "run_times": {"this_property": ["Our DFT code, r²SCAN+rVV10 single point with Bader charges (18 atoms, 80 k-points): 30 s on 16 vCPUs (Intel Xeon)."]}}